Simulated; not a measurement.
{"formula": "Ti5Ir", "space_group": "Cmmm", "property": "relaxed structure and formation energy", "method": {"name": "r²SCAN", "program": "dft", "known_error": "On alloys and other crystals with few anions or none in our tests, it missed measured formation enthalpies by 0.05 eV per atom and volumes by 1.5% on average. Its competing phases and elements may have used any of our builds. Put on one zero, their energies agreed within 0.13 meV per atom in nine of ten, but about one magnetic run in fifty ended in another state."}, "notes": ["A learned potential took the relaxation's first steps, and DFT finished it. No distortion of lower symmetry was looked for, except any that an order of spins or orbitals brings, so the crystal may be unstable against one.", "The values with spin–orbit coupling rest on a further run, with no atom moved and the spins started along c. All the others leave it out.", "The hull is built from a list of measured and predicted phases of these elements, in the same method. Most of those were relaxed by a learned potential and then loosely by DFT, which in a few left the potential's cell as it was.", "In our tests the cohesive energies of 22 transition metals missed by 0.4 eV per atom on average, and a compound carries its elements' errors in proportion.", "The states at the Fermi level are averaged over about 0.1 eV.", "A label such as Ti1 counts that element's sites, in the structure's order.", "The formation energy is relative to ω-Ti (lower in r²SCAN than its usual form) and fcc Ir.", "Our list of phases has no other structure of this formula, so none was compared.", "A non-collinear magnetic order, of which none was calculated, may be lower.", "r²SCAN can give a metal moments that are too large, or that the real one lacks, and can choose the wrong order."], "caution": "Some of these results are doubtful; see the notes after them.", "values": {"formation_energy_eV_per_atom": -0.358, "energy_above_hull_meV_per_atom": 51, "cohesive_energy_eV_per_atom": 5.45, "band_gap_eV": 0.0, "states_at_fermi_level_per_eV_per_atom": 0.84, "unenhanced_sommerfeld_coefficient_mJ_per_K2_per_mol_of_atoms": 1.99, "density_g_per_cm3": 7.36, "volume_Å3_per_atom": 16.22, "magnetic_order": "antiferromagnetic", "kind_of_order_is_decided_in_this_method": true, "net_moment_μB_per_formula_unit": 0.0, "formation_energy_with_spin_orbit_eV_per_atom": -0.358, "band_gap_with_spin_orbit_eV": 0.0, "states_at_fermi_level_with_spin_orbit_per_eV_per_atom": 0.84, "dimensions_of_bonding": 3, "is_polar": false, "nearest_neighbours_Å": {"Ti–Ir": 2.71, "Ti–Ti": 2.74}, "neighbours": {"Ti1": "4 Ir at 2.74 Å and 10 Ti (4 at 2.80, 2 at 3.13 and 4 at 3.15 Å)", "Ti2": "12 Ti (8 at 2.74 to 2.80 and 4 at 3.13 to 3.29 Å) and 2 Ir at 3.22 Å", "Ti3": "2 Ir at 2.71 Å and 12 Ti at 2.74 to 3.29 Å", "Ir": "12 Ti (4 at 2.71, 4 at 2.74 and 4 at 3.22 Å) and 2 Ir at 3.13 Å"}, "lowest_mixture_of_other_formulas": [{"formula": "Ti3Ir", "space_group": "Pm-3n", "share_of_atoms": 0.667, "formation_energy_eV_per_atom": -0.614, "structure_is_from": "the Materials Project"}, {"formula": "Ti", "share_of_atoms": 0.333}], "energy_above_that_mixture_meV_per_atom": 51}, "structure": {"cell": {"a": 3.132, "b": 13.859, "c": 4.485}, "sites": [["Ti", "2a", 0, 0, 0], ["Ti", "4i", 0, 0.3329, 0], ["Ti", "4j", 0, 0.1596, 0.5], ["Ir", "2c", 0.5, 0, 0.5]], "relaxed_in": "r²SCAN", "before_relaxation": {"source": "a calculated one from the Alexandria database", "space_group": "Cmmm", "cell": {"a": 3.061, "b": 13.859, "c": 4.556}, "sites": [["Ti", "2a", 0, 0, 0], ["Ti", "4i", 0, 0.3325, 0], ["Ti", "4j", 0, 0.1613, 0.5], ["Ir", "2c", 0.5, 0, 0.5]]}}, "notes_on_the_results": {"notes": ["In its magnetic order, a distortion strains the crystal by up to 0.9% and shifts atoms by up to 0.02 Å, which is averaged out in the structure that is given."]}, "run_times": {"relaxation_and_ground_state": ["The learned potential PET-MAD, first guess at the structure, which DFT may not use (6 atoms): 17 s on 4 vCPUs (Intel Xeon).", "r²SCAN single point, 23 runs: from 4 s (6 atoms, 360 k-points, light settings) to 3.7 min (12 atoms, 480 k-points, spin-polarised) on 4 vCPUs, summing to 18 min.", "r²SCAN single point (12 atoms, 200 k-points, spin-polarised, light settings): 15 s on 16 vCPUs (Intel Xeon Platinum 8488C).", "r²SCAN relaxation, 3 runs (spin-polarised): from 67 s (6 atoms, 384 k-points, 6 steps) to 6.2 min (24 atoms, 96 k-points, 6 steps) on 4 vCPUs (Intel Xeon), summing to 8.5 min.", "r²SCAN relaxation (12 atoms, 192 k-points, spin-polarised, 6 steps): 28 s on 16 vCPUs (AMD EPYC).", "r²SCAN relaxation (12 atoms, 192 k-points, spin-polarised, 7 steps): 4 s on one H100 GPU.", "r²SCAN single point with band energies (12 atoms, 480 k-points, bands at 335 k-points, spin-polarised): 4 s on one H100 GPU.", "r²SCAN single point with density of states (12 atoms, 96 k-points, 768-point k-mesh for the density of states, spin-polarised): 4 s on one H100 GPU.", "r²SCAN+SOC single point with density of states (12 atoms, 96 k-points, 768-point k-mesh for the density of states): 6 s on one H100 GPU.", "Together these used 2.0 vCPU-hours and 19 s of an H100."]}}